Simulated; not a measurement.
{"formula": "BaSr2Te3", "space_group": "P-3m1", "property": "large polarons", "method": {"name": "r²SCAN+rVV10, by Fröhlich's model and Feynman's solution of it, from the band masses, the Born charges and the vibrations at Γ, with the response to a field in r²SCAN", "program": "dft", "known_error": "In our tests on six simple semiconductors and halides, the electrons' coupling lay within 20% of the value that follows from measurements in five (listed by Devreese, arXiv:cond-mat/0004497) and was half of it in CuCl (whose measured phonon we took from memory), and holes, edges of d or f bands and compounds of Pb, Bi or Po weren't tested."}, "notes": ["Spin–orbit coupling is left out. Where an edge is made of the levels of Te, other than s levels, it can change that carrier's mass severalfold, and the other values change with the mass.", "Masses are in electron masses, at the polar phonons' energy from each band edge, and α is the Fröhlich coupling. The model leaves out short-range forces, which can trap a carrier whatever its α.", "The remaining notes are on the crystal's structure and ground state.", "The gap in r²SCAN+rVV10 is typically 20 to 30% too narrow, by our tests.", "With spin–orbit coupling a gap in r²SCAN+rVV10 is usually too narrow, so it needn't be nearer the real one than the gap without."], "structure": {"cell": {"a": 4.794, "c": 11.76}, "sites": [["Ba", "1a", 0, 0, 0], ["Sr", "2d", "1/3", "2/3", 0.3389], ["Te", "1b", 0, 0, 0.5], ["Te", "2d", "1/3", "2/3", 0.8218]], "relaxed_in": "r²SCAN+rVV10", "starting_structure": "a calculated one from the Open Quantum Materials Database"}, "values": {"electron_frohlich_coupling": 1.52, "electron_polaron_binding_meV": 30, "electron_polaron_mass_m_e": 0.5, "hole_frohlich_coupling": 1.72, "hole_polaron_binding_meV": 34, "hole_polaron_mass_m_e": 0.84, "mean_longitudinal_polar_phonon_meV": 19}, "ground_state": {"method": "r²SCAN+rVV10", "program": "dft", "energy_above_hull_meV_per_atom": 6, "magnetic_order": "none"}, "notes_on_the_results": {"notes": ["ε∞ is 5.40 and ε₀ is 10.6, and 1/ε∞ − 1/ε₀, as a mean over directions, is 0.0903. The longitudinal polar modes that screen most lie at about 20 meV.", "Electrons, at M: the conductivity mass is 0.36, and α uses ⟨√m⟩² = 0.41. Summed over the polar modes, α is 1.52, and with a mean phonon of 19 meV the length √(ħ/2mω) is 22.0 Å. The polaron is bound by 30.2 meV, and its mass is 0.50. With the band's anisotropy, the coupling adds to the polaron's mass, to first order, as α = 1.73 would in a round band. By direction and band, the masses run from about 0.27 to 1.3 or more, so one mass stands for them only roughly.", "Holes, at Γ: the conductivity mass is 0.60, and α uses ⟨√m⟩² = 0.52, over 3 bands. Summed over the polar modes, α is 1.72, and with a mean phonon of 19 meV the length √(ħ/2mω) is 19.4 Å. The polaron is bound by 34.2 meV, and its mass is 0.84. The bands' mixing, which is left out, would make the polaron heavier. By direction and band, the masses run from about 0.20 to 1.1 or more, so one mass stands for them only roughly.", "Each band within 0.12 eV of an edge is calculated out to 0.4 Å⁻¹ from it, and interpolated smoothly between the calculated directions. The conductivity mass is from the carriers' mean squared speed in those bands, by Boltzmann's weights. Their kT is set to two fifths of the phonons' energy, so that a parabolic band's current would be carried at that energy.", "For the coupling and the range of masses, a band is taken as a parabola in each direction, which understates α and the polaron's mass where it flattens further out. Where it doesn't reach the phonons' energy, the parabola is fitted where it comes nearest to that, and is rough. In the coupling, a split-off band counts by its Boltzmann factor at 300 K, or is left out if it's over 0.04 eV away and flat in some direction. A polaron's mass is the conductivity mass times the factor that Feynman's whole solution gives for the ellipsoid that best fits its band."]}, "run_times": {"this_property": ["r²SCAN+rVV10 finite-difference Γ-point phonons with their ground state (6 atoms, 72 k-points): 22 s on 16 vCPUs (AMD EPYC).", "r²SCAN DFPT permittivity and Born charges with their ground state (6 atoms, 72 k-points, further k-points of its own for the field's response): 19 s on 4 vCPUs (AMD EPYC).", "r²SCAN+rVV10 single point with band energies, 2 runs (6 atoms, 50 k-points): 12 s (bands at 56 k-points) and 15 s (bands at 98 k-points) on 4 vCPUs (AMD EPYC).", "Together these used 8.9 vCPU-minutes."]}}